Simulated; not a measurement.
{"formula": "Fe2O3", "space_group": "R-3c", "property": "dielectric response", "method": {"name": "PBEsol+U (U = 3.5 eV on Fe) perturbation theory, at 0 K, in its magnetic order", "program": "dft", "known_error": "In our tests of PBEsol on magnetic insulators, nearly all with a U, the electronic permittivity was typically 17% above the measured one (17 crystals, whose mean errors ran from 5 to 40%), and the static one typically 15% off, mostly too high, and at worst by about 43% (19, many measured at room temperature)."}, "notes": ["The indices and the reflectance, at normal incidence, hold well below the gap and above the vibrations, and the polarisability is by Clausius and Mossotti's relation. A single permittivity is a mean over directions, and the single index and the reflectance follow from the mean electronic permittivity. The principal indices are listed lowest first, and the birefringence is their spread.", "Tensors have x along a and y in the plane of a and b, and a Born tensor is that of the atom at its site's listed position, with a row for each direction of the field.", "The listed frequencies are harmonic, at Γ and transverse, with each degenerate set given once. Stability away from Γ wasn't calculated.", "The remaining notes are on the crystal's structure and ground state.", "In our tests on oxides, the gap in r²SCAN with a U missed measured ones by 0.5 eV on average, and was about as often too wide as too narrow.", "r²SCAN+U can choose the wrong magnetic order, or give one to a crystal that really has none."], "values": {"static_permittivity": 26.5, "electronic_permittivity": 8.91, "ionic_permittivity": 17.6, "refractive_index": 2.99, "principal_refractive_indices": [2.84, 3.055, 3.055], "birefringence": 0.215, "reflectance_below_the_gap": 0.248, "electronic_polarisability_Å3_per_formula_unit": 8.71, "static_permittivity_tensor": [[29.9, 0, 0], [0, 29.9, 0], [0, 0, 19.8]], "electronic_permittivity_tensor": [[9.33, 0, 0], [0, 9.33, 0], [0, 0, 8.07]], "born_charges_e": [{"site": "Fe", "mean": 3.94, "tensor": [[4.22, 0.08, 0], [-0.08, 4.22, 0], [0, 0, 3.37]]}, {"site": "O", "mean": -2.63, "tensor": [[-2.99, 0, 0], [0, -2.64, 0.71], [0, 0.78, -2.25]]}], "infrared_active_frequencies_cm-1": [223, 276, 294, 414, 501, 516], "permittivity_that_each_adds": [0.87, 9.4, 3.14, 2.49, 0.93, 0.78], "other_optical_frequencies_cm-1": [167, 214, 234, 278, 287, 334, 392, 396, 469, 549, 587, 633], "highest_polar_longitudinal_frequency_cm-1": 619}, "measured": ["The measured highest Raman-active phonon that isn't an LO mode is 614 cm⁻¹, by Raman spectroscopy, on a powder (Kirik et al., Materials, 2023).", "The measured static permittivity is 20.6, along c (quoted by Parkinson, arXiv:1602.06774, 2016).", "The measured static permittivity is 24.1, in the basal plane (quoted by Parkinson, arXiv:1602.06774, 2016).", "A measured frequency includes anharmonicity, which a harmonic one leaves out, and a mode that the measurement doesn't see can lie higher.", "A static permittivity can change greatly with temperature where a phonon is soft.", "Measured: electronic permittivity 7 (α, in the basal plane, 298 K, infrared-active phonon modes).", "Measured: highest zone-centre phonon 614 cm⁻¹ (corundum-type alpha, powder, Raman).", "Measured: highest zone-centre phonon 610 cm⁻¹ (corundum-type alpha, powder, Raman spectroscopy).", "Measured: refractive index 3.22 (hematite, at 589 nm).", "Measured: refractive index 2.988 (hematite).", "Measured: refractive index 3.042 (trigonal, 293 K).", "Measured: size of the birefringence 0.28 (hematite, at 589 nm, approximate).", "Measured: size of the birefringence 0.28 (hematite, at 589 nm, uniaxial negative).", "Measured: size of the birefringence 0.28 (haematite, at 589 nm).", "Measured: static permittivity 25 (α, 298 K).", "Measured: static permittivity 25 (haematite)."], "structure": {"cell": {"a": 5.048, "c": 13.784}, "sites": [["Fe", "12c", 0, 0, 0.145], ["O", "18e", 0.3055, 0, 0.25]], "relaxed_in": "r²SCAN+U (U = 2.5 eV on Fe)", "starting_structure": "a measured one from the Crystallography Open Database"}, "ground_state": {"method": "r²SCAN+U", "program": "dft", "energy_above_hull_meV_per_atom": 0, "magnetic_order": "antiferromagnetic"}, "notes_on_the_results": {"notes": ["Perturbation theory here doesn't take r²SCAN+U with spin, so the crystal was relaxed again in PBEsol+U, with a U of 3.5 eV on Fe. These results are for that crystal, and the structure that is given is the one from which it began. The new cell is 0.8% smaller, and its gap on the k-mesh is 1.80 eV.", "Of the 17.6 that the ions add to the mean permittivity, 9.40 comes from the vibration at 276 cm⁻¹ (kinetic energy 70% O and 30% Fe), 3.14 from that at 294 cm⁻¹ (75% O and 25% Fe) and 2.49 from that at 414 cm⁻¹ (95% O). The lowest vibration that adds 0.1 or more is at 223 cm⁻¹ (88% Fe and 12% O), and adds 0.87. The polar vibrations' mean frequency, weighted by what each adds and taken over inverse squares, is 298 cm⁻¹.", "The lowest optical vibration's kinetic energy is 99% Fe, and the highest one's 99% O.", "The structure's symmetry forbids piezoelectricity.", "A separate calculation in HSE06, on the structure that is given, gave a mean electronic permittivity of 6.10. HSE06 was usually the nearer to measurement in our tests on magnets, so this record's electronic permittivity and indices may be too high by more than its known error says."]}, "run_times": {"this_property": ["PBEsol+U single point, 2 runs (10 atoms, spin-polarised): 3 s (108 k-points) and 18 s (432 k-points) on 4 vCPUs.", "PBEsol+U relaxation (10 atoms, 108 k-points, spin-polarised, 6 steps): 15 s on 4 vCPUs (AMD EPYC).", "PBEsol+U single point with band energies (10 atoms, 432 k-points, bands at 94 k-points, spin-polarised): 14 s on 16 vCPUs (Intel Xeon).", "PBEsol+U single point with band energies, 2 runs (10 atoms, 432 k-points, spin-polarised): 12 s (bands at 60 k-points) and 13 s (bands at 61 k-points) on 4 vCPUs (AMD EPYC).", "PBEsol+U DFPT Γ-point phonons, permittivity and Born charges with their ground state (10 atoms, 162 k-points, 648-point k-mesh for the field's response in a reduced basis, spin-polarised): 2.4 min on 16 vCPUs (AMD EPYC).", "Together these used 46 vCPU-minutes."]}}